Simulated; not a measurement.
{"formula": "SrSe", "space_group": "Fm-3m", "property": "relaxed structure and ground state", "method": {"name": "r²SCAN", "program": "dft", "in_general": "The crystal is relaxed with density functional theory in a plane-wave PAW code, using r²SCAN, a meta-GGA functional, with spin. DFT starts from a learned potential's guess (PET-MAD or PET-OMat) where that lies near the starting structure, and from the starting structure too where the guess goes far. A few collinear magnetic orders are tried wherever a moment survives, and the relaxation keeps the starting symmetry unless such an order lowers it. All this is at 0 K, for perfectly ordered crystals, without zero-point energy, spin–orbit coupling, a Hubbard U or long-range dispersion forces."}, "values": {"volume_Å3_per_atom": 30.89, "density_g_per_cm3": 4.48, "formation_energy_eV_per_atom": -2.376, "cohesive_energy_eV_per_atom": 4.54, "band_gap_eV": 2.67, "least_direct_gap_eV": 3.25, "magnetic_order": "none"}, "structure": {"cell": {"a": 6.276}, "sites": [["Sr", "4a", 0, 0, 0], ["Se", "4b", 0.5, 0.5, 0.5]], "relaxed_in": "r²SCAN", "starting_structure": "a measured one from the Crystallography Open Database", "before_relaxation": {"space_group": "Fm-3m", "cell": {"a": 6.23}, "sites": [["Sr", "4a", 0, 0, 0], ["Se", "4b", 0.5, 0.5, 0.5]]}}, "measured": ["Measured at an unlisted temperature: a = 6.230 Å (Wyckoff, Crystal Structures, volume 1, 1963; COD 9008729). The relaxed volume is 2.2% larger."], "notes_on_the_results": {"notes": ["Relaxed SrSe: space group Fm-3m, 2 atoms in the primitive cell, 30.89 Å³ per atom, 4.48 g/cm³", "Neighbours: Sr has 6 Se at 3.14 Å [SrSe₆ octahedron]. Se has 6 Sr at 3.14 Å.", "Formation energy: −2.376 eV per atom, from fcc Sr (space group Fm-3m, ferromagnetic in r²SCAN, unlike the real metal; the moments lower it by about 8 meV per atom) and trigonal Se (space group P3_121).", "Magnetism: no moments survive from a start with parallel spins.", "Band gap (r²SCAN): 2.67 eV, indirect, from Γ to X. The least direct gap is 3.25 eV, at X."]}, "run_times": {"this_calculation": ["r²SCAN single point, 2 runs (2 atoms): 2 s (9×9×9 k-mesh) and 3 s (5×5×5 k-mesh, spin-polarised) on 4 vCPUs (Intel Xeon 6975P-C).", "r²SCAN relaxation (2 atoms, 5×5×5 k-mesh, 3 steps): 3 s on 4 vCPUs (Intel Xeon 6975P-C).", "r²SCAN single point with band energies, 2 runs (2 atoms, 5×5×5 k-mesh): 1 s (bands at 6 k-points) and 3 s (bands at 46 k-points) on 4 vCPUs (Intel Xeon).", "Together these used 48 vCPU-seconds."]}}